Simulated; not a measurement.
{"formula": "Ca3Pd4Sn2", "space_group": "C2/m", "property": "plasma frequency and Fermi velocity", "method": {"name": "r²SCAN", "program": "The DFT code and BoltzTraP2 26.3.1", "known_error": "In our tests on 28 metals, its plasma frequencies missed the measured ones by 13% in the median and were mostly too high, most of all in the magnets Fe and FeSn, at 1.7 and 2.6 times the measured."}, "notes": ["BoltzTraP2 interpolated the bands from 2101 irreducible k-points. The sums over the Fermi surface are at 300 K, without spin–orbit coupling. The plasma frequency is Drude's, unscreened. All electrons are taken to have one mean free path λ, which isn't calculated. Correlations that make electrons heavier are left out."], "structure": {"cell": {"a": 10.351, "b": 4.535, "c": 8.771, "beta": 97.91}, "sites": [["Ca", "2a", 0, 0, 0], ["Ca", "4i", 0.3751, 0, 0.6117], ["Pd", "4i", 0.0876, 0, 0.6325], ["Pd", "4i", 0.2731, 0, 0.9132], ["Sn", "4i", 0.3186, 0, 0.2231]], "relaxed_in": "r²SCAN", "starting_structure": "a calculated one from the Alexandria database"}, "values": {"plasma_frequency_eV": 4.09, "rms_fermi_velocity_1e5_m_per_s": 6.13, "resistivity_times_mean_free_path_1e-16_ohm_m2": 19.5, "lowest_plasma_frequency_eV": 2.09, "highest_plasma_frequency_eV": 5.72, "resistivity_times_mean_free_path_along_best_axis_1e-16_ohm_m2": 11.2, "resistivity_times_mean_free_path_along_worst_axis_1e-16_ohm_m2": 53.2}, "ground_state": {"method": "r²SCAN", "program": "dft", "energy_above_hull_meV_per_atom": 48, "magnetic_order": "none"}, "notes_on_the_results": {"notes": ["The plasma frequency is 5.72 eV along b, 3.62 at 12° from the normal to the ab plane and 2.09 at 12° from a, with a root mean square of 4.09. On their own k-mesh, these sums have 0.39 states per eV and atom at the Fermi level.", "The resistivity times λ is 11.2 × 10⁻¹⁶ Ω m² along b, 21.9 at 11° from the normal to the ab plane and 53.2 at 11° from a, with a harmonic mean of 19.5."]}, "run_times": {"this_property": ["r²SCAN single point with band energies, 8 runs (9 atoms, 240 k-points): from 15 s (bands at 113 k-points) to 41 s (bands at 320 k-points) on 16 vCPUs (AMD EPYC), summing to 3.4 min.", "BoltzTraP2, band interpolation and Boltzmann transport, 4 runs (9 atoms, 5 bands): from 3 s (113 irreducible k-points) to 22 s (2,101 irreducible k-points) on 4 vCPUs (AMD EPYC), summing to 32 s.", "Together these used 56 vCPU-minutes."]}}